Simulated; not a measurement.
{"formula": "In2CrCl2F2", "space_group": "P-1", "property": "magnetic ground state among collinear orders", "method": {"name": "r²SCAN+U+rVV10 (U = 1 eV on Cr)", "program": "dft", "known_error": "On oxides and halides with a U in our tests, it told rightly whether a magnet has a net moment or is an antiferromagnet in 158 of 184, missed measured ordered moments by 0.3 μB on average, and gave an order to 10 of 11 that really have none. Its competing phases and elements may have used any of our builds. Put on one zero, their energies agreed within 0.13 meV per atom in nine of ten, but about one magnetic run in fifty ended in another state."}, "notes": ["The moments are spins alone, and a site's is that within a sphere whose radius is about 0.4 of its atom's shortest bond.", "In our tests on five chlorides and bromides, the gap in r²SCAN with a U was up to 1.5 eV too narrow. We have tested no fluoride, whose gap may be several eV too narrow."], "caution": "Some of these results are doubtful; see the notes after them.", "values": {"magnetic_order": "antiferromagnetic", "kind_of_order_is_decided_in_this_method": true, "net_moment_μB_per_formula_unit": 0.0, "site_moments_μB": {"Cr": [3.06, -3.06]}, "list_of_orders": [{"order": "the ground state's order (spins opposed in all of the Cr–Cr pairs at 3.74 Å, all at 6.31 Å, none at 6.33 Å and all at 7.04 Å)", "energy_meV_per_magnetic_atom": -0.5}, {"order": "spins opposed in all of the Cr–Cr pairs at 3.74 Å, none at 6.31 Å, all at 6.33 Å and none at 7.04 Å", "energy_meV_per_magnetic_atom": -0.4}, {"order": "spins opposed in all of the Cr–Cr pairs at 3.74 Å, half at 6.31 Å, half at 6.33 Å and none at 7.04 Å", "energy_meV_per_magnetic_atom": -0.4}, {"order": "spins opposed in all of the Cr–Cr pairs at 3.74 Å, all at 6.31 Å, none at 6.33 Å and none at 7.04 Å", "energy_meV_per_magnetic_atom": -0.4}, {"order": "parallel spins", "energy_meV_per_magnetic_atom": 0}]}, "structure": {"cell": {"a": 3.7, "b": 6.309, "c": 7.064, "alpha": 99.69, "beta": 102.98, "gamma": 106.65}, "sites": [["In", "2i", 0.4392, 0.6165, 0.2818], ["Cr", "1a", 0, 0, 0], ["Cl", "2i", 0.2754, 0.8804, 0.7324], ["F", "2i", 0.1307, 0.3087, 0.952]], "relaxed_in": "r²SCAN+U+rVV10 (U = 1 eV on Cr)", "starting_structure": "a calculated one from the Alexandria database"}, "ground_state": {"method": "r²SCAN+U+rVV10", "program": "dft", "energy_above_hull_meV_per_atom": 48}, "notes_on_the_results": {"notes": ["By their coarse meshes of k-points, the list's energies can be several meV off.", "Spins are opposed in all of the Cr–Cr pairs at 3.70 Å. The spins form alternating (−1 1 1) layers, 3.3 Å apart.", "This is the lowest state found from 12 collinear starts. The list's distances and energies, per Cr, are from rougher runs with fewer k-points, on the structure relaxed from parallel spins. With the two compared states relaxed and with the full k-points, this state lies 2.4 meV per Cr below parallel spins. The list leaves out further states, from −0.3 up.", "The electrons with a U may settle in several states, and this is the lowest that a search found in this cell."]}}